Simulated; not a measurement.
{"formula": "MgNiZn", "space_group": "Imma", "property": "electric field gradients and quadrupole couplings", "method": {"name": "r²SCAN", "program": "our DFT code", "known_error": "In our tests on 74 crystals, 83 quadrupole couplings of various elements lay typically 10% from the measured ones, and within 25% four times in five, though small ones can be far off."}, "notes": ["The gradients are for atoms at rest. Vzz is the tensor's principal value of largest size. A coupling is the size of eQVzz/h, for the isotope's tabulated quadrupole moment Q (Stone, IAEA, INDC(NDS)-0833, 2021).", "The gradient at Ni is less sure than the known error says. In our repeats of gradients over 0.3 × 10²¹ V/m² that passed our other checks, our DFT code's and VASP's sizes differed by over a quarter at 17 of 48 sites of Ni and 12 of 44 of Ir, against 4% of all others."], "caution": "Some of these results are doubtful; see the notes after them.", "values": {"sites": {"Mg": {"Vzz_1e21_V_per_m2": 0.44, "asymmetry": 0.57, "isotope": "25Mg", "quadrupole_coupling_size_MHz": 2.14, "highest_NQR_line_MHz": 0.608}, "Ni": {"Vzz_1e21_V_per_m2": -5.0, "asymmetry": 0.02, "isotope": "61Ni", "quadrupole_coupling_size_MHz": 19.6, "highest_NQR_line_MHz": 9.79}, "Zn": {"Vzz_1e21_V_per_m2": -7.97, "asymmetry": 0.61, "Vzz_axis": "at 32° to its shortest bond (to Ni)", "isotope": "67Zn", "quadrupole_coupling_size_MHz": 23.5, "highest_NQR_line_MHz": 6.64}}}, "structure": {"cell": {"a": 4.922, "b": 5.085, "c": 6.782}, "sites": [["Mg", "4e", 0, 0.25, 0.6341], ["Ni", "4a", 0, 0, 0], ["Zn", "4c", 0.25, 0.25, 0.25]], "relaxed_in": "r²SCAN", "starting_structure": "a calculated one from the Open Quantum Materials Database"}, "ground_state": {"method": "r²SCAN", "program": "our DFT code", "energy_above_hull_meV_per_atom": 0, "magnetic_order": "none"}, "notes_on_the_results": {"notes": ["At Mg and Ni, a coarser mesh of k-points may change the gradient by up to a quarter, or by 0.04 × 10²¹ V/m² where it is small."]}, "run_times": {"this_property": ["Our DFT code, r²SCAN single point with electric field gradients (6 atoms, 17×17×17 k-mesh): 17 s on 16 vCPUs (AMD EPYC).", "Our DFT code, r²SCAN single point with electric field gradients (6 atoms, 13×13×13 k-mesh): 31 s on 4 vCPUs (AMD EPYC).", "Together these used 6.6 vCPU-minutes."]}}